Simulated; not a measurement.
{"series": "Ions by the loss of H from SnH2Iₙ, in the gas", "what_changes": "the number of I ligands, n", "about": "These values are gathered from the members' own records, and the series may have further members that aren't given here. A pair of members is compared in the methods that have both. The methods disagree on it if two put it in opposite orders, each by more than any stated margin, and it's otherwise too close to tell if one is within that margin. Signs are counted likewise. A percentage is null where the mean size is within the margin. Agreement between methods doesn't show that they're right.", "quantities": [{"quantity": "the threshold at 0 K of dissociative attachment, with the electron on what is lost, in eV", "methods_and_checks": ["A threshold is the least energy that an electron has to bring for the parts at rest, with no barrier or resonance calculated, and a negative one means that the step gives out energy. Single points in PySCF, in a triple-zeta basis with diffuse functions (quadruple zeta for CCSD(T)), on ωB97X-D3(BJ) structures, with a shared spin–orbit shift and, unless the value is vertical, zero-point energy. A member may never have been made. Each ion has the lowest form that any start reached. Other isomers weren't searched for, and may lie lower. Thresholds of attachment aren't checked against measurements."], "members": [{"member": "e⁻ + SnH2 → SnH + H⁻", "ωB97M-V": 1.82, "PBE0-D3(BJ)": 1.91, "r²SCAN-D4": 1.84, "B2GP-PLYP-D3(BJ)": 1.99, "CCSD(T)": 1.86}, {"member": "e⁻ + SnH2I → SnHI + H⁻", "ωB97M-V": 0.88, "PBE0-D3(BJ)": 1.02, "r²SCAN-D4": 1.03, "B2GP-PLYP-D3(BJ)": 0.98, "CCSD(T)": 0.87}, {"member": "e⁻ + SnH2I2 → SnHI2 + H⁻", "ωB97M-V": 2.15, "PBE0-D3(BJ)": 2.17, "r²SCAN-D4": 2.06, "B2GP-PLYP-D3(BJ)": 2.28, "CCSD(T)": 2.21}], "agreement": {"margin": 0.05, "all methods": {"on_each_member's_sign": {"agree": 3, "disagree": 0}, "on_each_pair's_order": {"agree": 3, "disagree": 0}}, "PBE0-D3(BJ) against ωB97M-V": {"on_each_member's_sign": {"agree": 3, "disagree": 0}, "on_each_pair's_order": {"agree": 3, "disagree": 0}, "mean_difference": 0.0833, "mean_absolute_difference_as_percent_of_the_mean_size": 5.2, "mean_absolute_difference_in_changes_between_members_as_percent_of_their_mean_size": 9.4}, "r²SCAN-D4 against ωB97M-V": {"on_each_member's_sign": {"agree": 3, "disagree": 0}, "on_each_pair's_order": {"agree": 3, "disagree": 0}, "mean_difference": 0.0267, "mean_absolute_difference_as_percent_of_the_mean_size": 5.4, "mean_absolute_difference_in_changes_between_members_as_percent_of_their_mean_size": 18.9}, "B2GP-PLYP-D3(BJ) against ωB97M-V": {"on_each_member's_sign": {"agree": 3, "disagree": 0}, "on_each_pair's_order": {"agree": 3, "disagree": 0}, "mean_difference": 0.133, "mean_absolute_difference_as_percent_of_the_mean_size": 8.2, "mean_absolute_difference_in_changes_between_members_as_percent_of_their_mean_size": 5.5}, "CCSD(T) against ωB97M-V": {"on_each_member's_sign": {"agree": 3, "disagree": 0}, "on_each_pair's_order": {"agree": 3, "disagree": 0}, "mean_difference": 0.03, "mean_absolute_difference_as_percent_of_the_mean_size": 2.3, "mean_absolute_difference_in_changes_between_members_as_percent_of_their_mean_size": 5.5}}}, {"quantity": "the threshold at 0 K of dissociative ionisation, in eV", "methods_and_checks": ["A threshold is the least energy that an electron has to bring for the parts at rest, with no barrier or resonance calculated, and a negative one means that the step gives out energy. Single points in PySCF, in a triple-zeta basis with diffuse functions (quadruple zeta for CCSD(T)), on ωB97X-D3(BJ) structures, with a shared spin–orbit shift and, unless the value is vertical, zero-point energy. A member may never have been made. Each ion has the lowest form that any start reached. Other isomers weren't searched for, and may lie lower. The check that follows covers only the members that are marked as within it. On 16 measured thresholds of dissociative ionisation (of halomethanes, three hydrides and three carbonyls), ωB97M-V is off by a mean of 0.25 eV (2.1%), which passes the limit of 3% that was set beforehand, as do its trends."], "members": [{"member": "e⁻ + SnH2 → SnH⁺ + H + 2 e⁻", "ωB97M-V": 9.85, "PBE0-D3(BJ)": 9.85, "r²SCAN-D4": 9.99, "B2GP-PLYP-D3(BJ)": 9.76, "CCSD(T)": 9.89}, {"member": "e⁻ + SnH2I → SnHI⁺ + H + 2 e⁻", "ωB97M-V": 10.33, "PBE0-D3(BJ)": 10.2, "r²SCAN-D4": 10.26, "B2GP-PLYP-D3(BJ)": 10.14, "CCSD(T)": 10.31}, {"member": "e⁻ + SnH2I2 → SnHI2⁺ + H + 2 e⁻", "ωB97M-V": 10.53, "PBE0-D3(BJ)": 10.36, "r²SCAN-D4": 10.42, "B2GP-PLYP-D3(BJ)": 10.33, "CCSD(T)": 10.48}], "agreement": {"margin": 0.05, "all methods": {"on_each_member's_sign": {"agree": 3, "disagree": 0}, "on_each_pair's_order": {"agree": 3, "disagree": 0}}, "PBE0-D3(BJ) against ωB97M-V": {"on_each_member's_sign": {"agree": 3, "disagree": 0}, "on_each_pair's_order": {"agree": 3, "disagree": 0}, "mean_difference": -0.1, "mean_absolute_difference_as_percent_of_the_mean_size": 1.0, "mean_absolute_difference_in_changes_between_members_as_percent_of_their_mean_size": 25.0}, "r²SCAN-D4 against ωB97M-V": {"on_each_member's_sign": {"agree": 3, "disagree": 0}, "on_each_pair's_order": {"agree": 3, "disagree": 0}, "mean_difference": -0.0133, "mean_absolute_difference_as_percent_of_the_mean_size": 1.0, "mean_absolute_difference_in_changes_between_members_as_percent_of_their_mean_size": 36.8}, "B2GP-PLYP-D3(BJ) against ωB97M-V": {"on_each_member's_sign": {"agree": 3, "disagree": 0}, "on_each_pair's_order": {"agree": 3, "disagree": 0}, "mean_difference": -0.16, "mean_absolute_difference_as_percent_of_the_mean_size": 1.6, "mean_absolute_difference_in_changes_between_members_as_percent_of_their_mean_size": 16.2}, "CCSD(T) against ωB97M-V": {"on_each_member's_sign": {"agree": 3, "disagree": 0}, "on_each_pair's_order": {"agree": 3, "disagree": 0}, "mean_difference": -0.01, "mean_absolute_difference_as_percent_of_the_mean_size": 0.4, "mean_absolute_difference_in_changes_between_members_as_percent_of_their_mean_size": 13.2}}}, {"quantity": "the threshold at 0 K of dissociative attachment, with the electron on what remains, in eV", "methods_and_checks": ["A threshold is the least energy that an electron has to bring for the parts at rest, with no barrier or resonance calculated, and a negative one means that the step gives out energy. Single points in PySCF, in a triple-zeta basis with diffuse functions (quadruple zeta for CCSD(T)), on ωB97X-D3(BJ) structures, with a shared spin–orbit shift and, unless the value is vertical, zero-point energy. A member may never have been made. Each ion has the lowest form that any start reached. Other isomers weren't searched for, and may lie lower. Thresholds of attachment aren't checked against measurements."], "members": [{"member": "e⁻ + SnH2 → SnH⁻ + H", "ωB97M-V": 1.5, "PBE0-D3(BJ)": 1.28, "r²SCAN-D4": 1.2, "B2GP-PLYP-D3(BJ)": 1.41, "CCSD(T)": 1.41}, {"member": "e⁻ + SnH2I → SnHI⁻ + H", "ωB97M-V": 0.04, "PBE0-D3(BJ)": -0.02, "r²SCAN-D4": 0.02, "B2GP-PLYP-D3(BJ)": -0.04, "CCSD(T)": 0.0}, {"member": "e⁻ + SnH2I2 → SnHI2⁻ + H", "ωB97M-V": -0.44, "PBE0-D3(BJ)": -0.5, "r²SCAN-D4": -0.49, "B2GP-PLYP-D3(BJ)": -0.53, "CCSD(T)": -0.44}], "agreement": {"margin": 0.05, "all methods": {"on_each_member's_sign": {"agree": 2, "disagree": 0, "too_close_to_tell": 1}, "on_each_pair's_order": {"agree": 3, "disagree": 0}}, "PBE0-D3(BJ) against ωB97M-V": {"on_each_member's_sign": {"agree": 2, "disagree": 0, "too_close_to_tell": 1}, "on_each_pair's_order": {"agree": 3, "disagree": 0}, "mean_difference": -0.113, "mean_absolute_difference_as_percent_of_the_mean_size": 17.2, "mean_absolute_difference_in_changes_between_members_as_percent_of_their_mean_size": 8.2}, "r²SCAN-D4 against ωB97M-V": {"on_each_member's_sign": {"agree": 2, "disagree": 0, "too_close_to_tell": 1}, "on_each_pair's_order": {"agree": 3, "disagree": 0}, "mean_difference": -0.123, "mean_absolute_difference_as_percent_of_the_mean_size": 18.7, "mean_absolute_difference_in_changes_between_members_as_percent_of_their_mean_size": 14.4}, "B2GP-PLYP-D3(BJ) against ωB97M-V": {"on_each_member's_sign": {"agree": 2, "disagree": 0, "too_close_to_tell": 1}, "on_each_pair's_order": {"agree": 3, "disagree": 0}, "mean_difference": -0.0867, "mean_absolute_difference_as_percent_of_the_mean_size": 13.1, "mean_absolute_difference_in_changes_between_members_as_percent_of_their_mean_size": 0.5}, "CCSD(T) against ωB97M-V": {"on_each_member's_sign": {"agree": 2, "disagree": 0, "too_close_to_tell": 1}, "on_each_pair's_order": {"agree": 3, "disagree": 0}, "mean_difference": -0.0433, "mean_absolute_difference_as_percent_of_the_mean_size": 6.6, "mean_absolute_difference_in_changes_between_members_as_percent_of_their_mean_size": 4.6}}}]}